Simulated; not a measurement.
{"formula": "MgPd5Si2", "space_group": "Immm", "property": "optical response and colour of a metal", "method": {"name": "r²SCAN", "program": "dft", "known_error": "In our tests on 21 metals, its reflectance near 633 nm missed the measured one by 4 percentage points in the median, but by 19 to 28 in copper, TiN and AuAl₂, and in an earlier test by 38 in VN."}, "notes": ["The spectrum is that of independent particles, without local fields or spin–orbit coupling. The free electrons' damping isn't calculated, but taken as 0.1 eV. The transitions between bands are smeared by 0.1 eV, and their lifetimes, which would smooth peaks and dips, are left out.", "A reflectance is a flat surface's at normal incidence, and the colour is that of its mirror reflection in daylight. They and ε are means over polarisations. The film is free-standing and has that mean ε, and the sunlight is AM1.5G. The sphere is far smaller than the wavelength, and a value for a range is a mean over photon energy.", "The lowest plasmon is taken as the first energy at which ε₁ rises through zero with an ε₂ under 2, or under 5 if that zero is sharp. The strongest peak of energy loss can lie far higher. Over 8 eV ε₁ often grazes zero, so the plasmon can be many eV wide, and another zero could have counted. Its energy hasn't been tested against measurement."], "values": {"unscreened_plasma_energy_of_free_electrons_eV": 4.31, "least_unscreened_plasma_energy_over_polarisations_eV": 3.65, "polarisation_of_plasmon_and_onset": "along b", "lowest_plasmon_eV": 16.14, "interband_onset_eV": null, "reflectance_percent": {"450 nm": 57, "550 nm": 57, "633 nm": 57, "650 nm": 58}, "permittivity_at_633_nm": {"ε1": -4.1, "ε2": 17}, "interband_ε2": {"0.5 eV": 50, "0.75 eV": 41, "1 eV": 35, "1.25 eV": 36, "1.5 eV": 29, "2 eV": 17, "3 eV": 9.1, "5 eV": 5.8}, "plasmonic_quality_−ε1/ε2_at_633_nm": 0.24, "colour_CIELAB": {"L*": 80, "a*": -1, "b*": 0, "C*": 1}, "sunlight_absorbed_by_an_opaque_piece_percent": 38, "daylight_through_a_10_nm_film_percent": 25, "width_of_hyperbolic_range_eV": 0.0, "absorption_of_a_small_sphere_in_water_um2_per_um3": {"400 to 700 nm": 19, "700 to 1350 nm": 4.7}, "mean_interband_ε2_from_800_to_2500_nm": 38}, "structure": {"cell": {"a": 3.532, "b": 6.731, "c": 10.583}, "sites": [["Mg", "2a", 0, 0, 0], ["Pd", "2d", 0.5, 0, 0.5], ["Pd", "8l", 0, 0.2269, 0.3582], ["Si", "4j", 0.5, 0, 0.2758]], "relaxed_in": "r²SCAN", "starting_structure": "a calculated one from the Alexandria database"}, "ground_state": {"method": "r²SCAN", "program": "dft", "energy_above_hull_meV_per_atom": 110, "magnetic_order": "none"}, "notes_on_the_results": {"notes": ["The free electrons' plasma energy is 4.31 eV (3.7 along a, 5.4 along b and 3.7 along c). The plasmon is given for light polarised along b, where the crystal conducts best. That polarisation's ε₁ first rises through zero at 4.78 eV, but with an ε₂ of 5.7 that is too damped to count as a plasmon. The lowest zero that is sharp, or has little loss, is the plasmon at 16.14 eV.", "For light polarised along b, the ε₂ of the transitions between bands is already over 1 at 0.3 eV, the lowest energy that is looked at, so no onset is given. A clear window, in which it stays under 1 just above the plasmon, is looked for only where the plasmon lies under 5 eV.", "At 633 nm, depending on the polarisation, it reflects 57% along a, 53% along b and 60% along c, a contrast of 7 points.", "The absorption of a small sphere of it in water has no strong, clear peak between 0.5 and 5 eV, but rises to 67 μm² per μm³ by 5 eV. The sphere's plasmon needs ε₁ near −3.5 and a small ε₂.", "From 7.15 eV to 8 eV, the highest that is looked at, ε₁ is negative for one polarisation and positive for another, and that is the widest of several such stretches. But to count as hyperbolic it has to be larger in size than ε₂ in both, and no such range is 0.05 eV wide. Within that stretch it comes nearest at 7.99 eV, where ε is −0.08 + 3.4i along a, −0.70 + 3.7i along b and 0.52 + 3.3i along c."]}, "run_times": {"this_property": ["r²SCAN single point with independent-particle optics (8 atoms, 540 k-points, 270-point k-mesh for the optics, 120 bands, k·p interpolation between the k-points): 1.7 min on 4 vCPUs (Intel Xeon)."]}}